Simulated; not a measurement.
{"formula": "TlPbVBr6", "space_group": "P312", "property": "refractive index and optical absorption", "method": {"name": "r²SCAN+U+rVV10 by independent particles, moved to HSE06's gap, without excitons, local fields, phonons or spin–orbit coupling", "program": "dft", "known_error": "We have no test on magnets, and in our tests on 54 other crystals with direct gaps over 1.2 eV, it missed the refractive index measured below the gap by 3% on average."}, "notes": ["HSE06 can hold up moments and open a false gap in a compound that is really a metal, as many with one d electron or a mixed valence are.", "The onsets share the error of HSE06's gap. In our tests on 44 magnetic insulators of 3d metals, HSE06 missed the measured gap, mostly an edge of absorption, by 0.7 eV on average, and was usually too wide.", "The remaining notes are on the crystal's structure and ground state.", "In our tests on five chlorides and bromides, the gap in r²SCAN with a U was up to 1.5 eV too narrow.", "r²SCAN+U+rVV10 can choose the wrong magnetic order, or give one to a crystal that really has none."], "caution": "Some of these results are doubtful; see the notes after them.", "structure": {"cell": {"a": 7.319, "c": 6.652}, "sites": [["Tl", "1a", 0, 0, 0], ["Pb", "1d", "1/3", "2/3", 0.5], ["V", "1f", "2/3", "1/3", 0.5], ["Br", "6l", 0.3883, 0.0457, 0.7268]], "relaxed_in": "r²SCAN+U+rVV10 (U = 1 eV on V)", "starting_structure": "a calculated one from the Alexandria database"}, "values": {"refractive_index_at_long_wavelengths": 2.08, "electronic_permittivity": 4.31, "refractive_index_at_589_nm": 2.41, "refractive_index_at_589_nm_by_polarisation": {"across c": 2.54, "along c": 2.12}, "birefringence_at_long_wavelengths": 0.09, "birefringence_at_589_nm": 0.413, "abbe_number": null, "onset_of_direct_absorption_at_1_per_μm_eV": 2.11, "onset_above_band_gap_eV": 0.05, "onset_of_direct_absorption_at_10_per_μm_eV": 3.87, "direct_absorption_at_589_nm_per_μm": 0, "efficiency_of_an_ideal_solar_cell_0.5_μm_thick_by_direct_absorption_percent": 18.9}, "ground_state": {"method": "r²SCAN+U+rVV10", "program": "dft", "energy_above_hull_meV_per_atom": 63, "magnetic_order": "ferromagnetic", "kind_of_order_is_decided_in_this_method": false}, "notes_on_the_results": {"notes": ["Every transition is moved up by 1.10 eV, which makes the least direct gap 2.11 eV, as in HSE06. The band gap in HSE06 is 2.07 eV, and without phonons nothing is absorbed between the two.", "The transition across r²SCAN+U+rVV10's least direct gap, at M, is weak: its Kane energy 2|p|²/m is 0.10 eV, as a mean over polarisations (0.15 across c and 0.00 along c). No transition at that point up to 3.0 eV higher has a mean Kane energy of 1 eV.", "Some polarisation reaches 1 per μm at 2.11 eV, and at 2.76 eV all of them do, a spread of 0.65 eV. By axis, it is first reached at 2.11 eV across c and 2.76 eV along c. In between, the strongest absorption falls back to 1.9 per μm, at 2.62 eV.", "Up to 9 eV, the mean ε₂, smoothed by 0.1 eV, has peaks of 0.85 at 2.3 eV, 0.93 at 3.0 eV, 1.6 at 4.0 eV and 7.3 at 6.1 eV.", "The mean index doesn't rise from 656 nm to 486, where it is 2.21 and 2.13, so it has no Abbe number.", "Sunlight (AM1.5G) offers 13.1 mA/cm² above the band gap of 2.07 eV, of which a film 500 nm thick on a mirror, with no reflection at its front, absorbs 11.7. With only the radiative loss of a perfect absorber with that gap, a film's efficiency would be 18.9%. That is as uncertain as the absorption near the edge.", "The shift exceeds the gap that it corrects, so the strength of the absorption near the edge is uncertain. Where that absorption is strong, the index is uncertain too, even at long wavelengths. In a magnet one shift for all transitions is crude, and those within an ion's own shell, which colour many such crystals, are missing. If p, d or f levels of Tl and Pb form a band edge, spin–orbit coupling mixes them, which can brighten a weak or forbidden transition, though not one that parity forbids, and can shrink the spread between polarisations.", "Spin–orbit coupling, which is left out, narrows the band gap by an estimated 0.09 eV, and may move the onsets by as much. The absorption at 589 nm could then be much stronger.", "The remaining notes are on the crystal's structure and ground state.", "The magnetic order is undecided, since the lowest states are too close to rank with confidence.", "The gap depends on the order: in r²SCAN+U+rVV10 and on the same k-points, another state, with opposed spins and no net moment, has a gap that is 0.13 eV wider."]}, "run_times": {"this_property": ["HSE06 single point with band energies (9 atoms, 36 k-points, bands at 4 k-points, spin-polarised): 58 s on 16 vCPUs (Intel Xeon).", "r²SCAN+U+rVV10 single point with independent-particle optics (9 atoms, 192 k-points, 101 bands, k·p interpolation between the k-points, spin-polarised): 93 s on 16 vCPUs (Intel Xeon).", "r²SCAN+U+rVV10 single point with independent-particle optics (9 atoms, 192 k-points, 1 k-point for the optics, 21 empty bands, spin-polarised): 51 s on 16 vCPUs (Intel Xeon).", "Together these used 54 vCPU-minutes."]}}